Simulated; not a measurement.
{"formula": "W2MoMnB4", "space_group": "Pmm2", "property": "magnetic ground state among collinear orders", "method": {"name": "r²SCAN", "program": "dft", "known_error": "On metals of V to Ni other than oxides and halides in our tests, it told rightly whether a magnet has a net moment or is an antiferromagnet in 82 of 96, made strong magnets' net moments 14% too large on average, and gave moments to 13 of 22 that have no magnetic order. Its competing phases and elements may have used any of our builds. Put on one zero, their energies agreed within 0.13 meV per atom in nine of ten, but about one magnetic run in fifty ended in another state."}, "notes": ["The moments are spins alone, and a site's is that within a sphere whose radius is about 0.4 of its atom's shortest bond.", "A label such as W1 counts that element's sites, in the structure's order.", "The values with spin–orbit coupling rest on a further run, with no atom moved and the spins started along c. All the others leave it out.", "Moments that are too large can reverse the polarisation's sign, as they do in iron.", "In our tests r²SCAN made most magnetic metals' net moments too large, a few by over half. A weak moment can be several times too large, and even a large one may not be real."], "caution": "Some of these results are doubtful; see the notes after them.", "values": {"magnetic_order": "ferromagnetic", "kind_of_order_is_decided_in_this_method": true, "net_moment_μB_per_formula_unit": 2.66, "magnetisation_T": 0.39, "site_moments_μB": {"W1": 0.03, "Mo": 0.04, "Mn": 2.52, "B1": -0.04}, "spin_polarisation_at_fermi_level_percent": -11, "with_spin_orbit": {"sizes_of_spin_moments_μB": {"Mn": 2.5}, "net_spin_moment_μB_per_formula_unit": 2.61}, "without_it_on_the_same_k_points": {"sizes_of_spin_moments_μB": {"Mn": 2.51}, "net_spin_moment_μB_per_formula_unit": 2.63}, "list_of_orders": [{"order": "parallel spins", "energy_meV_per_magnetic_atom": 0}, {"order": "spins opposed in none of the Mn–Mn pairs at 3.06 Å, none at 3.13 Å and all at 8.28 Å", "energy_meV_per_magnetic_atom": 11.3}, {"order": "spins opposed in half of the Mn–Mn pairs at 3.06 Å, none at 3.13 Å and none at 8.28 Å", "energy_meV_per_magnetic_atom": 15.6}, {"order": "spins opposed in all of the Mn–Mn pairs at 3.06 Å, none at 3.13 Å and all at 8.28 Å", "energy_meV_per_magnetic_atom": 28}]}, "structure": {"cell": {"a": 3.062, "b": 3.134, "c": 8.28}, "sites": [["W", "1a", 0, 0, 0], ["W", "1b", 0, 0.5, 0.4886], ["Mo", "1c", 0.5, 0, 0.702], ["Mn", "1d", 0.5, 0.5, 0.2097], ["B", "1a", 0, 0, 0.2774], ["B", "1b", 0, 0.5, 0.792], ["B", "1c", 0.5, 0, 0.4005], ["B", "1d", 0.5, 0.5, 0.9179]], "relaxed_in": "r²SCAN", "starting_structure": "a calculated one, made by putting other elements into a structure from the Materials Project or the Crystallography Open Database and relaxing it with the learned potential PET-OMat"}, "ground_state": {"method": "r²SCAN", "program": "dft", "energy_above_hull_meV_per_atom": 8}, "notes_on_the_results": {"notes": ["By their coarse meshes of k-points, the list's energies can be several meV off.", "The polarisation is averaged over about 0.1 eV, and is negative since it favours the minority spin.", "This is the lowest state found from 16 collinear starts. The list's distances and energies, per Mn, are from rougher runs with fewer k-points, on the structure relaxed from parallel spins. With the two compared states relaxed and with the full k-points, the best other state lies 8.2 meV per Mn higher. The list leaves out further states, from +33 up."]}}